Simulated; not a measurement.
{"formula": "K3Lu(PO4)2", "space_group": "P2_1/m", "property": "elastic stiffness", "method": {"name": "r²SCAN, from the stresses under strains of about 1% with the atoms relaxed, at 0 K", "program": "dft", "known_error": "In our tests of r²SCAN on semiconductors and insulators without moments, the bulk modulus was typically 6% from the measured one (167 crystals), and the shear modulus 4%, mostly too high (57)."}, "notes": ["The constants are the independent ones, in Voigt's notation, with x along a and y in the plane of a and b.", "The first three moduli are a polycrystal's, as Hill's means of Reuss's and Voigt's bounds, and they give the sound speeds and the Debye temperature. The hydrostatic bulk modulus is a single crystal's, in the limit of zero pressure. The minimum conductivity is Cahill's estimate of what vibrations alone would carry in the same solid fully disordered, at high temperature, and isn't the crystal's.", "An elastically stable crystal can still have unstable vibrations.", "The remaining notes are on the crystal's structure and ground state.", "The gap in r²SCAN is typically 20 to 30% too narrow, by our tests."], "values": {"bulk_modulus_GPa": 61.1, "shear_modulus_GPa": 38.0, "young_modulus_GPa": 94.5, "poisson_ratio": 0.24, "elastically_stable": true, "elastic_constants_GPa": {"C11": 90.8, "C12": 18.2, "C13": 31.9, "C22": 137, "C23": 45.4, "C33": 158, "C44": 40.9, "C55": 34.7, "C66": 25.3, "C15": 2.3, "C25": 4.5, "C35": 6.5, "C46": 1.7}, "density_g_per_cm3": 4.19, "hydrostatic_bulk_modulus_GPa": 58.1, "bulk_modulus_bounds_GPa": [58.1, 64.1], "shear_modulus_bounds_GPa": [36.5, 39.5], "universal_anisotropy_index": 0.51, "bulk_over_shear_modulus": 1.61, "young_moduli_along_x_y_z_GPa": [83.7, 122, 135], "linear_compressibilities_along_x_y_z_per_TPa": [8.93, 5.16, 3.11], "longitudinal_sound_speed_km_per_s": 5.16, "transverse_sound_speed_km_per_s": 3.01, "mean_sound_speed_km_per_s": 3.34, "debye_temperature_K": 416, "minimum_lattice_thermal_conductivity_W_per_m_K": 1.1}, "structure": {"cell": {"a": 7.359, "b": 5.597, "c": 9.274, "beta": 90.89}, "sites": [["K", "2e", 0.0029, 0.25, 0.1915], ["K", "2e", 0.2962, 0.25, 0.9202], ["K", "2e", 0.8644, 0.25, 0.5862], ["Lu", "2e", 0.5078, 0.25, 0.2871], ["P", "2e", 0.3173, 0.25, 0.5726], ["P", "2e", 0.726, 0.25, 0.9077], ["O", "2e", 0.2122, 0.25, 0.4269], ["O", "2e", 0.519, 0.25, 0.5335], ["O", "2e", 0.6672, 0.25, 0.067], ["O", "2e", 0.9326, 0.25, 0.8962], ["O", "4f", 0.2693, 0.0254, 0.662], ["O", "4f", 0.3519, 0.525, 0.1686]], "relaxed_in": "r²SCAN", "starting_structure": "a calculated one from the Materials Project"}, "ground_state": {"method": "r²SCAN", "program": "dft", "energy_above_hull_meV_per_atom": 0, "magnetic_order": "none"}, "run_times": {"this_property": ["r²SCAN relaxation in a fixed cell for the elastic constants, 9 runs (28 atoms, 48 k-points): from 20 s (5 steps) to 87 s (6 steps) on 16 vCPUs (Intel Xeon), summing to 6.6 min."]}}